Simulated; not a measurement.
{"material": "amorphous SiO₂/largely crystalline HfO₂ with an oxide layer of 50% Mo and 50% Tm", "family": "dipole layers between amorphous silica and largely crystalline hafnia", "design": {"dopant": "Mo", "codopant": "Tm", "share": 50}, "added_cations_1e14_per_cm2": {"Mo": 3.63, "Tm": 3.63}, "method": "Learned potentials made this structure. NEP89 quenched the two films, and PET-MAD relaxed them, and then, with every mass set to 25 u, melted the middle of the stack at 5000 K, held it at 3200 K for 4.5 ps, cooled it to 1400 K in 9 ps and then to 100 K, and relaxed it. r²SCAN in our DFT code at 500 eV (PAW, Γ point, dipole correction) then relaxed it for up to 12 steps, towards 0.12 eV/Å. Atoms tagged 0 stayed where the potentials put them, and those tagged 2 moved as one body. The undoped stacks' and crystalline oxides' values were calculated beforehand in our DFT code, with the same PAW files. A threshold shift is the vacuum step of a blank, which is the same stack with a layer of HfO₂, less this stack's. The learned potential is poor for open 4f shells, so it melted Lu in place of Tm, and only the DFT relaxation tells the two apart. There Tm is trivalent, with its 4f electrons held in the core, so their levels are left out of the gap.", "check_against_measurements": "This method missed its check: for six elements, differences between mean shifts were 0.32 V off, where 0.25 was allowed and predicting no change gives 0.44. That supports a large change's direction, and not its size. The other quantities are unchecked. No measured shift was compared for Mo. No measured shift was compared for Tm.", "limits": "There is no silicon channel, gate metal or fixed charge, and the layer was put at the interface by hand. The potentials have no explicit long-range electrostatics. PET-MAD's energies favour large dipoles more than r²SCAN's do, so it probably exaggerates differences between layers. The slab's free faces can set its gap. The melt's height is fixed by an assumed volume for each oxide, which the added thickness mostly repeats.", "note": "This is one small glass. Its step scatters from glass to glass by 0.6 to 1.2 V, depending on the layer, so only the mean of many is a prediction. A state's shares are as our DFT code divides it among the atoms, and another division would give other shares.", "caution": "Some of these results are doubtful; see the notes after them.", "zero_of_the_shifts": "The blank only adds HfO₂ to HfO₂, which should shift nothing, yet its vacuum step lies 0.26 ± 0.05 V from that of the stack with no layer, for an unknown cause. So the zero of these shifts is unsure by about that much, and those from the blank were mostly more negative than the measured ones. This layer's mean shift is negative from the blank and positive from the stack with no layer, so the calculation doesn't show which way it moves a threshold.", "threshold_shift_of_all_cells_V": {"mean": -0.023, "standard_error": 0.073, "cells": 126, "mean_from_the_stack_with_no_layer": 0.239}, "r2SCAN": {"vacuum_step_hafnia_less_silica_eV": -0.93, "slab_gap_eV": 2.266, "highest_filled_state_shares": {"O": 0.95, "Si": 0.0, "Hf": 0.05, "Mo": 0.0, "Tm": 0.0}, "lowest_empty_state_shares": {"O": 0.38, "Si": 0.0, "Hf": 0.03, "Mo": 0.58, "Tm": 0.01}, "threshold_shift_V": -0.038, "largest_force_left_eV_per_angstrom": 0.127, "dopants": {"Mo": {"effective_coordination_number": 4.02, "oxygen_bond_angstrom": 1.802, "share_of_its_oxygens_on_Si": 0.0, "share_of_its_oxygens_on_Hf": 0.72}, "Tm": {"effective_coordination_number": 5.44, "oxygen_bond_angstrom": 2.221, "share_of_its_oxygens_on_Si": 0.17, "share_of_its_oxygens_on_Hf": 0.83}}, "Si_O_Si_bridges": 44, "oxygens_on_one_Si": 8, "O_O_bonds": 0}, "structure_from_the_learned_potentials": {"cell_angstrom": [10.5, 10.5, 30.0], "elements": "O O O Si O O Si O O Si Si Si O O Si Si O Si O Si O Si Si Si O O Si O Si O O O Si Si O O Si O O Si O O Si O O O O O O O O O O Si O Si Si O O Si O O O O O O O O Si O O O O Hf Hf O O O O O O O O Hf Hf O O Hf O O O Hf O O O O Hf Hf O O O O Hf O Hf O O O Hf O Hf Hf O O O O O Hf Hf Hf O O O Hf Hf O O Hf O Hf O O O Hf O Hf O O O O Hf O Hf O O O O Mo O O O O O O O Tm O Mo O O O Mo Tm O O O O Tm Tm Mo", "tags": "01101111001111000100001000001101110101111011110100001100111001111000101021211221222121121211111111222211122221221211122112212211122222112112221111111111111111111111111111", "positions_angstrom": [[9.99, 1.163, 5.563], [6.266, 1.608, 10.611], [3.782, 8.736, 13.574], [6.334, 0.602, 7.353], [10.425, 8.477, 9.521], [7.386, 5.187, 12.638], [8.154, 3.895, 12.063], [9.678, 9.869, 12.864], [8.33, 4.993, 8.056], [7.31, 4.896, 9.32], [10.376, 1.689, 9.437], [4.019, 8.758, 9.844], [7.673, 9.96, 11.169], [0.452, 2.779, 10.458], [10.016, 8.405, 7.944], [2.273, 7.023, 7.173], [2.165, 5.665, 6.275], [7.045, 6.572, 11.884], [5.89, 4.426, 8.639], [10.462, 2.546, 6.352], [2.137, 4.033, 8.345], [7.879, 7.685, 6.13], [3.422, 3.559, 11.749], [8.198, 4.75, 6.439], [9.816, 9.944, 7.443], [5.176, 10.099, 6.801], [4.969, 8.501, 7.023], [7.59, 0.715, 6.335], [4.911, 1.024, 11.278], [7.055, 6.252, 10.255], [8.616, 7.689, 7.567], [3.686, 2.094, 11.102], [0.552, 4.053, 11.394], [8.187, 9.317, 12.565], [2.608, 6.528, 8.698], [7.901, 3.86, 10.437], [9.007, 10.452, 6.118], [1.85, 3.772, 12.397], [3.495, 4.66, 10.549], [7.477, 0.644, 10.114], [1.386, 9.276, 11.666], [3.49, 7.952, 6.579], [4.098, 7.443, 12.601], [8.113, 7.721, 12.305], [8.853, 1.408, 9.856], [5.159, 0.871, 12.869], [8.546, 9.016, 5.366], [9.747, 4.233, 12.286], [6.987, 0.029, 8.718], [0.841, 7.789, 7.222], [8.214, 6.169, 5.596], [1.482, 3.083, 5.992], [3.768, 7.676, 11.032], [0.744, 9.611, 13.133], [6.249, 7.796, 6.285], [5.566, 3.624, 7.24], [2.332, 5.157, 9.506], [5.646, 7.031, 12.548], [0.81, 0.429, 9.69], [2.477, 4.132, 6.76], [10.492, 2.224, 7.935], [7.728, 2.587, 12.893], [4.58, 10.117, 10.547], [2.538, 9.115, 9.284], [4.166, 3.774, 13.142], [5.664, 2.043, 7.553], [4.088, 3.887, 6.612], [4.992, 8.235, 8.612], [1.151, 9.419, 10.073], [6.736, 4.058, 6.192], [0.989, 5.294, 10.435], [9.41, 3.754, 6.009], [3.686, 0.372, 22.62], [8.797, 0.457, 20.513], [2.273, 5.629, 23.105], [7.384, 5.204, 21.012], [2.648, 9.118, 21.017], [8.894, 2.13, 24.584], [8.896, 9.126, 24.586], [9.474, 6.116, 19.989], [1.158, 0.379, 22.82], [6.409, 3.88, 22.82], [0.836, 9.13, 24.632], [2.592, 7.789, 15.059], [10.19, 0.378, 24.212], [7.615, 2.168, 21.046], [0.346, 7.717, 17.257], [2.274, 9.129, 23.105], [3.13, 6.377, 13.435], [8.895, 5.63, 24.587], [5.363, 1.376, 15.414], [6.258, 3.5, 20.301], [0.675, 0.448, 17.307], [2.826, 5.489, 18.227], [3.237, 9.47, 16.249], [2.344, 2.174, 20.771], [0.948, 1.696, 18.977], [9.359, 4.182, 20.433], [8.937, 7.373, 22.627], [3.644, 9.127, 24.578], [8.938, 0.374, 22.629], [0.836, 2.13, 24.633], [2.69, 4.476, 14.439], [4.882, 9.497, 19.719], [7.753, 7.207, 20.284], [6.41, 0.381, 22.819], [3.685, 3.876, 22.622], [1.157, 3.879, 22.817], [4.938, 7.379, 24.207], [0.777, 4.109, 19.462], [7.526, 9.13, 23.112], [2.272, 2.13, 23.104], [5.093, 1.976, 20.773], [6.084, 2.129, 24.633], [9.312, 5.43, 16.872], [1.438, 0.408, 13.861], [8.04, 7.755, 18.36], [4.937, 0.378, 24.205], [10.19, 3.878, 24.211], [6.896, 1.295, 14.17], [2.802, 5.774, 20.878], [1.159, 7.378, 22.819], [6.411, 7.38, 22.821], [2.814, 4.036, 19.861], [4.938, 3.879, 24.206], [6.084, 5.629, 24.634], [8.546, 7.825, 15.567], [3.78, 0.535, 20.566], [10.015, 2.78, 17.465], [7.524, 2.13, 23.111], [3.643, 2.127, 24.575], [3.644, 5.63, 24.576], [0.837, 5.628, 24.631], [10.19, 7.378, 24.211], [2.396, 2.895, 17.963], [3.866, 7.53, 20.484], [3.687, 7.375, 22.62], [4.435, 7.125, 15.912], [4.793, 0.82, 17.951], [8.935, 3.877, 22.629], [7.525, 5.63, 23.113], [6.084, 9.131, 24.633], [4.304, 2.491, 16.97], [7.827, 9.153, 20.949], [8.016, 0.916, 18.505], [0.958, 8.383, 14.154], [6.519, 2.898, 17.108], [9.126, 7.191, 17.017], [8.385, 1.659, 15.697], [7.313, 9.936, 13.774], [5.889, 8.936, 17.153], [1.019, 3.721, 15.239], [7.974, 3.641, 19.002], [2.077, 5.978, 15.763], [4.195, 4.356, 15.971], [3.702, 0.359, 14.411], [10.011, 2.142, 20.351], [4.496, 9.526, 17.844], [2.904, 1.987, 15.544], [3.348, 7.996, 18.434], [5.718, 7.032, 20.232], [4.261, 5.864, 17.122], [0.714, 1.629, 15.583], [5.779, 5.882, 17.839], [4.675, 3.736, 18.959], [10.451, 10.227, 19.757], [2.555, 0.314, 18.982], [1.269, 9.205, 18.505], [0.854, 4.684, 17.231], [8.151, 2.309, 17.443]]}, "structure_after_r2SCAN": {"cell_angstrom": [10.5, 10.5, 30.0], "elements": "O O O Si O O Si O O Si Si Si O O Si Si O Si O Si O Si Si Si O O Si O Si O O O Si Si O O Si O O Si O O Si O O O O O O O O O O Si O Si Si O O Si O O O O O O O O Si O O O O Hf Hf O O O O O O O O Hf Hf O O Hf O O O Hf O O O O Hf Hf O O O O Hf O Hf O O O Hf O Hf Hf O O O O O Hf Hf Hf O O O Hf Hf O O Hf O Hf O O O Hf O Hf O O O O Hf O Hf O O O O Mo O O O O O O O Tm O Mo O O O Mo Tm O O O O Tm Tm Mo", "tags": "01101111001111000100001000001101110101111011110100001100111001111000101021211221222121121211111111222211122221221211122112212211122222112112221111111111111111111111111111", "positions_angstrom": [[9.99, 1.163, 5.563], [6.325, 1.61, 10.58], [3.797, 8.683, 13.448], [6.334, 0.602, 7.353], [10.446, 8.475, 9.51], [7.473, 5.192, 12.624], [8.204, 3.878, 12.049], [9.782, 9.853, 12.722], [8.33, 4.993, 8.056], [7.31, 4.896, 9.32], [10.416, 1.682, 9.429], [4.035, 8.758, 9.822], [7.721, 9.92, 11.105], [0.519, 2.75, 10.448], [10.016, 8.405, 7.944], [2.273, 7.023, 7.173], [2.165, 5.665, 6.275], [7.123, 6.564, 11.85], [5.89, 4.426, 8.639], [10.462, 2.546, 6.352], [2.137, 4.033, 8.345], [7.879, 7.685, 6.13], [3.52, 3.537, 11.639], [8.198, 4.75, 6.439], [9.816, 9.944, 7.443], [5.176, 10.099, 6.801], [4.969, 8.501, 7.023], [7.59, 0.715, 6.335], [4.971, 1.013, 11.229], [7.078, 6.25, 10.229], [8.616, 7.689, 7.567], [3.74, 2.058, 11.008], [0.63, 4.004, 11.408], [8.293, 9.275, 12.47], [2.608, 6.528, 8.698], [7.932, 3.863, 10.426], [9.007, 10.452, 6.118], [1.967, 3.682, 12.347], [3.553, 4.652, 10.465], [7.523, 0.635, 10.094], [1.508, 9.247, 11.555], [3.49, 7.952, 6.579], [4.165, 7.388, 12.506], [8.235, 7.686, 12.215], [8.9, 1.398, 9.861], [5.25, 0.85, 12.814], [8.546, 9.016, 5.366], [9.812, 4.147, 12.289], [6.987, 0.029, 8.718], [0.841, 7.789, 7.222], [8.214, 6.169, 5.596], [1.482, 3.083, 5.992], [3.81, 7.626, 10.949], [0.836, 9.533, 13.0], [6.249, 7.796, 6.285], [5.566, 3.624, 7.24], [2.347, 5.156, 9.497], [5.738, 7.074, 12.483], [0.855, 0.42, 9.625], [2.477, 4.132, 6.76], [10.492, 2.224, 7.935], [7.756, 2.565, 12.863], [4.612, 10.1, 10.531], [2.581, 9.12, 9.196], [4.371, 3.775, 12.949], [5.664, 2.043, 7.553], [4.088, 3.887, 6.612], [4.992, 8.235, 8.612], [1.202, 9.414, 9.99], [6.736, 4.058, 6.192], [1.033, 5.27, 10.466], [9.41, 3.754, 6.009], [4.284, 0.138, 22.264], [9.229, 0.193, 20.128], [2.872, 5.394, 22.749], [7.968, 5.008, 20.696], [3.245, 8.901, 20.698], [9.493, 1.896, 24.228], [9.494, 8.892, 24.23], [9.893, 5.72, 19.294], [1.757, 0.145, 22.463], [7.008, 3.646, 22.464], [1.435, 8.896, 24.275], [2.613, 7.579, 14.875], [10.788, 0.144, 23.856], [8.174, 2.044, 20.699], [0.718, 7.591, 16.641], [2.873, 8.894, 22.749], [3.224, 6.294, 13.292], [9.494, 5.396, 24.231], [5.479, 0.996, 15.377], [6.623, 3.293, 20.152], [1.047, 0.392, 16.947], [3.091, 5.262, 17.995], [3.367, 9.341, 16.137], [2.894, 1.926, 20.453], [1.432, 1.468, 18.672], [9.745, 3.836, 20.076], [9.536, 7.139, 22.271], [4.243, 8.892, 24.222], [9.536, 0.14, 22.272], [1.434, 1.896, 24.276], [2.936, 4.156, 14.413], [5.344, 9.212, 19.289], [8.259, 6.954, 19.853], [7.009, 0.147, 22.463], [4.283, 3.642, 22.266], [1.755, 3.644, 22.461], [5.536, 7.144, 23.85], [1.192, 3.794, 19.214], [8.124, 8.896, 22.756], [2.871, 1.896, 22.748], [5.668, 1.661, 20.542], [6.682, 1.895, 24.277], [9.53, 5.39, 16.357], [1.535, 0.317, 13.738], [8.483, 7.676, 17.959], [5.536, 0.144, 23.849], [10.788, 3.644, 23.855], [7.026, 1.214, 14.146], [3.306, 5.57, 20.578], [1.758, 7.144, 22.462], [7.009, 7.146, 22.465], [3.225, 3.848, 19.56], [5.536, 3.644, 23.85], [6.683, 5.394, 24.278], [8.737, 7.794, 15.122], [4.284, 0.3, 20.185], [10.227, 2.696, 17.227], [8.123, 1.896, 22.755], [4.241, 1.893, 24.219], [4.243, 5.396, 24.22], [1.436, 5.394, 24.275], [10.788, 7.144, 23.855], [2.832, 2.661, 17.707], [4.388, 7.312, 20.124], [4.285, 7.14, 22.264], [4.592, 7.085, 15.568], [5.079, 0.756, 17.896], [9.533, 3.643, 22.272], [8.123, 5.395, 22.757], [6.683, 8.897, 24.277], [4.65, 2.419, 16.71], [8.35, 8.878, 20.592], [8.298, 0.73, 18.204], [1.018, 8.257, 13.948], [6.847, 2.741, 16.593], [9.424, 7.138, 16.507], [8.774, 1.454, 15.413], [7.432, 9.893, 13.686], [6.194, 8.982, 16.658], [1.128, 3.619, 15.138], [8.194, 3.409, 18.669], [2.349, 5.755, 15.635], [4.526, 4.3, 15.835], [3.762, 0.246, 14.265], [10.467, 1.846, 20.009], [4.835, 9.475, 17.481], [3.243, 2.178, 15.127], [3.789, 7.713, 18.062], [6.258, 6.802, 19.898], [4.469, 5.917, 16.881], [0.584, 1.591, 15.293], [6.023, 5.859, 17.514], [5.112, 3.548, 18.78], [10.811, 9.928, 19.302], [2.913, 0.027, 18.702], [1.663, 9.026, 17.961], [1.012, 4.647, 17.092], [8.423, 2.168, 17.196]]}, "notes_on_the_results": {"known_limit": "Where our DFT code holds a lanthanide's 4f shell in the core, it uses pslibrary's PAW files with an added f projector. That projector was set by agreement with VASP, so a repeat in VASP isn't wholly independent. "}, "run_times": ["melt and quench of 2 cells with the learned potential PET-MAD, 64 runs (170 atoms): 2,460 to 6,256 s each on 4 vCPUs (AMD EPYC, Intel Xeon).", "r²SCAN relaxation in our DFT code, 127 runs (170 atoms): 142 to 1,276 s each on 16 vCPUs (AMD EPYC, Intel Xeon).", "HSE06 single point in our DFT code, 4 runs (170 atoms): 620 to 1,234 s each on 16 vCPUs (AMD EPYC, Intel Xeon)."]}